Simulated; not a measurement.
{"formula": "BiAmRu2O7", "space_group": "Imma", "property": "relaxed structure and formation energy", "method": {"name": "r²SCAN", "program": "dft", "known_error": "On compounds of Pa to Cm in our tests, with or without rVV10, it missed over 50 measured formation enthalpies by 0.07 to 0.08 eV per atom and 147 volumes by 2.2% on average."}, "notes": ["DFT took every step of the relaxation. No distortion of lower symmetry was looked for, except any that an order of spins or orbitals brings, so the crystal may be unstable against one.", "The values with spin–orbit coupling rest on a further run, with no atom moved and the spins started along c. All the others leave it out. With Pa to Cm we haven't tested the coupling's effect on the formation energy against measurement, and it can differ much between functionals and between programs.", "The hull is built from a list of measured and predicted phases of these elements, in the same method. Most of those were relaxed by a learned potential and then loosely by DFT, which in a few left the potential's cell as it was.", "In our tests the cohesive energies of 22 transition metals missed by 0.4 eV per atom on average, and a compound carries its elements' errors in proportion.", "In our tests the cohesive energies of Th to Cm missed by up to 1 eV per atom.", "Without spin–orbit coupling, which lowers free atoms of Tl, Pb, Bi and Po, the cohesive energy is too high.", "The density takes Am's mass number as 243.", "The states at the Fermi level are averaged over about 0.1 eV.", "A label such as Ru1 counts that element's sites, in the structure's order.", "Our list of phases has no other structure of this formula, so none was compared.", "Nearly all the compounds of Am from which the hull is built are copies of like elements' compounds, so a missing competing phase is likelier than usual.", "A partly filled 5f shell has several states in r²SCAN, and a calculation can end in one that is up to 0.1 eV per atom above the lowest, with another gap and another ranking of the magnetic orders. In our tests against measurement, r²SCAN bound trivalent americium too weakly, by about 0.8 eV for each Am atom, and tetravalent by 0.4. So it can make americium divalent where it really isn't.", "The moments on americium are the spins alone, without the orbital moment. In trivalent americium, the usual kind, the orbital moment cancels the spin, so americium may really have no moment.", "Americium has no stable isotope, so this crystal is radioactive.", "r²SCAN puts the filled 5f levels of americium too high and the empty ones too low, which can close a gap, and then makes its magnetic order unreliable.", "Without a U, r²SCAN can turn an insulating oxide or halide with moments into a metal.", "The magnetic orders were compared without spin–orbit coupling, which is strong on Ru, and can change which is lowest.", "r²SCAN can give a metal moments that are too large, or that the real one lacks, and can choose the wrong order."], "structure": {"cell": {"a": 7.244, "b": 7.356, "c": 10.311}, "sites": [["Bi", "4c", 0.25, 0.25, 0.25], ["Am", "4a", 0, 0, 0], ["Ru", "4b", 0, 0, 0.5], ["Ru", "4d", 0.25, 0.25, 0.75], ["O", "4e", 0, 0.25, 0.1206], ["O", "4e", 0, 0.25, 0.4221], ["O", "4e", 0, 0.25, 0.8369], ["O", "16j", 0.2029, 0.0443, 0.6265]], "relaxed_in": "r²SCAN", "before_relaxation": {"source": "a guess, made by putting other elements into another crystal's structure, with its cell estimated from like compounds, by learned potentials and a fit to DFT's volumes", "space_group": "Imma", "cell": {"a": 7.239, "b": 7.33, "c": 10.286}, "sites": [["Bi", "4c", 0.25, 0.25, 0.25], ["Am", "4a", 0, 0, 0], ["Ru", "4b", 0, 0, 0.5], ["Ru", "4d", 0.25, 0.25, 0.75], ["O", "4e", 0, 0.25, 0.1207], ["O", "4e", 0, 0.25, 0.4217], ["O", "4e", 0, 0.25, 0.8299], ["O", "16j", 0.2023, 0.0452, 0.626]]}}, "values": {"formation_energy_eV_per_atom": -1.696, "energy_above_hull_meV_per_atom": 9, "cohesive_energy_eV_per_atom": 5.06, "band_gap_eV": 0.0, "states_at_fermi_level_per_eV_per_atom": 0.29, "unenhanced_sommerfeld_coefficient_mJ_per_K2_per_mol_of_atoms": 0.69, "density_g_per_cm3": 9.26, "volume_Å3_per_atom": 12.49, "magnetic_order": "ferrimagnetic", "kind_of_order_is_decided_in_this_method": true, "net_moment_μB_per_formula_unit": 5.83, "formation_energy_with_spin_orbit_eV_per_atom": -1.669, "band_gap_with_spin_orbit_eV": 0.0, "dimensions_of_bonding": 3, "is_polar": false, "nearest_neighbours_Å": {"Ru–O": 1.99, "Am–O": 2.22, "Bi–O": 2.25}, "neighbours": {"Bi": "8 O (2 at 2.25, 4 at 2.53 and 2 at 2.54 Å, the nearest two 180° apart)", "Am": "8 O (2 at 2.22, 2 at 2.49 and 4 at 2.54 Å, the nearest two 180° apart)", "Ru1 and Ru2": "6 O at 1.99 to 2.02 Å [RuO₆ octahedron, angles 82 to 98°]", "O1": "2 Am at 2.22 Å and 2 Bi at 2.25 Å", "O2": "2 Ru at 2.01 Å (133° apart) and 2 Bi at 2.54 Å", "O3": "2 Ru at 2.02 Å (127° apart) and 2 Am at 2.49 Å", "O4": "2 Ru at 1.99 and 2.01 Å (132° apart), 1 Bi at 2.53 Å and 1 Am at 2.54 Å"}, "shortest_distances_of_other_pairs_Å": {"Bi–Bi": 3.62, "Am–Ru": 3.62, "Ru–Ru": 3.62, "Bi–Am": 3.65, "Bi–Ru": 3.65, "Am–Am": 3.68}, "lowest_mixture_of_other_formulas": [{"formula": "RuO2", "space_group": "P4_2/mnm", "share_of_atoms": 0.502, "formation_energy_eV_per_atom": -1.193, "structure_is_from": "the Materials Project"}, {"formula": "Am11O20", "space_group": "P-1", "share_of_atoms": 0.256, "formation_energy_eV_per_atom": -3.176, "structure_is_by_analogy": true}, {"formula": "Bi2O3", "space_group": "P2_1/c", "share_of_atoms": 0.227, "formation_energy_eV_per_atom": -1.284, "structure_is_from": "the Materials Project"}, {"formula": "Ru", "share_of_atoms": 0.015}], "energy_above_that_mixture_meV_per_atom": 9}, "notes_on_the_results": {"notes": ["Through its 8 O, Bi shares edges with 2 Bi, 4 Am and 6 Ru. Through its 8 O, Am shares edges with 4 Bi, 2 Am and 6 Ru. Through its 6 O, Ru1 shares edges with 4 Bi and 2 Am, and corners with 6 Ru (Ru–O–Ru 132 to 133°). Through its 6 O, Ru2 shares edges with 2 Bi and 4 Am, and corners with 6 Ru (Ru–O–Ru 127 to 132°).", "The formation energy is relative to rhombohedral Bi, distorted double hcp Am (antiferromagnetic in r²SCAN, unlike the real metal), hcp Ru and O₂ molecules.", "The relaxed crystal is itself among the listed phases, one built by analogy with a form of SmBiRu₂O₇."]}, "run_times": {"relaxation_and_ground_state": ["r²SCAN single point (22 atoms, 48 k-points, spin-polarised): 3.0 min on 4 vCPUs (Intel Xeon).", "r²SCAN single point, 33 runs (spin-polarised): from 15 s (22 atoms, 5×5×5 k-mesh, light settings) to 4.0 min (44 atoms, 64 k-points, light settings) on 16 vCPUs, summing to 57 min.", "r²SCAN relaxation, 3 runs (spin-polarised): from 3.9 min (22 atoms, 5×5×5 k-mesh, 7 steps) to 26 min (44 atoms, 72 k-points, 18 steps) on 16 vCPUs (Intel Xeon), summing to 44 min.", "r²SCAN single point with band energies (22 atoms, 384 k-points, bands at 153 k-points, spin-polarised): 4.9 min on 16 vCPUs (Intel Xeon).", "r²SCAN single point with density of states (22 atoms, 4×4×4 k-mesh, 8×8×8 k-mesh for the density of states, spin-polarised): 62 s on 16 vCPUs (Intel Xeon).", "r²SCAN+SOC single point with density of states (22 atoms, 4×4×4 k-mesh, 8×8×8 k-mesh for the density of states): 4.1 min on 16 vCPUs (AMD EPYC).", "Together these used 30 vCPU-hours."]}}